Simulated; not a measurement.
{"formula": "LiCaCoH6", "space_group": "F-43m", "property": "effective masses", "method": {"name": "r²SCAN without spin–orbit coupling or phonons, as the bare bands' conductivity masses, averaged over each edge's carriers at 300 K", "program": "The DFT code and BoltzTraP2 26.3.1"}, "notes": ["The distance to the next band is the least at one k-point, among the states within 0.1 eV of the edge.", "Values are capped at 50 mₑ. A heavier mass is only rough, and the interpolation's noise can make it far too light.", "The remaining notes are on the crystal's structure and ground state.", "The gap in r²SCAN is typically 20 to 30% too narrow, by our tests."], "caution": "Some of these results are doubtful; see the notes after them.", "structure": {"cell": {"a": 6.75}, "sites": [["Li", "4a", 0, 0, 0], ["Ca", "4b", 0.5, 0.5, 0.5], ["Co", "4c", 0.25, 0.25, 0.25], ["H", "24g", 0.024, 0.25, 0.25]], "relaxed_in": "r²SCAN", "starting_structure": "a calculated one, made by putting other elements into a structure from the Materials Project or the Crystallography Open Database and relaxing it with the learned potential PET-OMat"}, "values": {"electron_mass_mₑ": 0.72, "electron_density_of_states_mass_mₑ": 1.5, "effective_density_of_conduction_states_at_300_K_per_cm3": 4.6e+19, "conduction_bottom_at": "X", "distance_to_the_next_conduction_band_eV": 2.95, "hole_mass_mₑ": 28, "hole_density_of_states_mass_mₑ": "over 50", "valence_top_at": "W", "distance_to_the_next_valence_band_eV": 0.0}, "ground_state": {"method": "r²SCAN", "program": "dft", "energy_above_hull_meV_per_atom": 0, "magnetic_order": "none"}, "notes_on_the_results": {"notes": ["The valence band comes within 0.02 eV of its top at X too.", "Holes, whose edge lies at W: 28.4 mₑ in all directions. Their band comes within 0.02 eV of that edge at X, where the gap counts as direct. Their density-of-states mass, with all bands and valleys, is 62 mₑ. At the edge's own wavevector, the next band lies 0.07 eV lower. Among the states within 0.1 eV of the edge, that vertical distance falls to zero.", "The gap of these bands, 2.55 eV, is well under HSE06's with spin–orbit coupling, 4.45, but HSE06 can overstate the gaps of such compounds, so either may be the nearer."], "on_the_method": {"known_error": "We have no test on bands as narrow as its holes', whose masses depend strongly on the functional, and whose real carriers often hop as small polarons."}}, "run_times": {"this_property": ["r²SCAN single point with band energies, 5 runs (9 atoms, 5×5×5 k-mesh): from 5 s (bands at 35 k-points) to 13 s (bands at 320 k-points) on 4 vCPUs, summing to 45 s.", "BoltzTraP2, band interpolation and Boltzmann transport (9 atoms, 4 bands, 186 irreducible k-points): 9 s on 4 vCPUs (AMD EPYC).", "Together these used 3.6 vCPU-minutes."]}}